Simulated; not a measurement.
{"formula": "Y3Rh3Ga8", "space_group": "Immm", "property": "vacancy", "of": {"defect": "Ga vacancy", "site": ["Ga", "8l", 0, 0.3688, 0.3297], "charge": 0}, "method": {"name": "r²SCAN supercell, relaxed in a fixed cell", "program": "dft", "known_error": "In 25 pure metals the vacancy's energy was 0.3 eV from the measured one on average and up to 1.1 eV off; no alloy or metallic compound was checked, and of magnetic compounds only two oxides, whose O vacancies were 0.3 and 0.9 eV too high."}, "notes": ["It is in a supercell of 56 atoms that repeats every 10.0 Å.", "In the compound the chemical potential of Ga is at most its element's, and wherever it is lower, the vacancy costs less by as much.", "An element's sites are numbered in the order in which the structure lists them."], "structure": {"cell": {"a": 4.171, "b": 9.724, "c": 12.303}, "sites": [["Y", "2a", 0, 0, 0], ["Y", "4i", 0, 0, 0.3285], ["Rh", "2d", 0.5, 0, 0.5], ["Rh", "4h", 0, 0.2236, 0.5], ["Ga", "8l", 0, 0.2832, 0.122], ["Ga", "8l", 0, 0.3688, 0.3297]], "relaxed_in": "r²SCAN", "starting_structure": "a calculated one from the Materials Project"}, "values": {"formation_energy_with_its_atom_put_in_its_element_eV": 1.61, "the_same_with_no_atom_moved_eV": 1.8, "element_as": "α-Ga (space group Cmce)", "change_of_net_moment_muB": 0.0}, "ground_state": {"method": "r²SCAN", "program": "dft", "energy_above_hull_meV_per_atom": 43, "magnetic_order": "none"}, "notes_on_the_results": {"notes": ["Of the sites that DFT relaxed, the cheapest is Ga2.", "Relaxing moves the nearest atoms: 1 Rh by 0.01 Å inwards; 4 Ga by between 0.12 Å inwards and 0.19 Å outwards.", "A learned potential (PET-OMat) gave DFT its first guesses, and found no other low minimum by pushing the atoms around this vacancy. Also relaxed: Ga1, 0.51 eV higher (its largest move is Ga's 0.40 Å). That comparison is only on the relaxation's coarser k-points."]}, "run_times": {"this_property": ["The learned potential PET-OMat, relaxations of a supercell with a vacancy (55 atoms, 2 defect positions): 36 s on 16 vCPUs (Intel Xeon).", "r²SCAN relaxation in a fixed cell, 4 runs (18 k-points): from 49 s (55 atoms, 5 steps) to 86 s (55 atoms, 6 steps) on 16 vCPUs, summing to 4.2 min.", "r²SCAN single point, 10 runs: from 16 s (14 atoms, 576 k-points) to 6.6 min (55 atoms, 144 k-points) on 16 vCPUs (Intel Xeon), summing to 18 min.", "r²SCAN single point (14 atoms, 72 k-points): 22 s on 4 vCPUs (Intel Xeon).", "Together these used 6.0 vCPU-hours.", "Its runs, timed or not, include those on the perfect crystal, but not any shared ones behind its element's energy."]}}